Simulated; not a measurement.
{"formula": "CaNi2(PO4)2", "space_group": "R-3", "property": "phonon spectrum", "method": {"name": "harmonic phonons by finite displacements in r²SCAN+U", "program": "Our DFT code for the forces and phonopy 4.13 for the interpolation, with our own scripts for the force constants and sums", "known_error": "In our tests of r²SCAN, 11 of 136 crystals with a measured structure had an imaginary mode, and in 7 crystals whose lowest mode was at 20i to 73i cm⁻¹, VASP's lay within 9 cm⁻¹ of it."}, "notes": ["The force constants are from frozen waves at 4 distinct wavevectors, on a superlattice that is at least 9 Å across.", "The LO–TO splitting is from Born charges and ε∞ found by perturbation theory in our DFT code with PBEsol+U, on the crystal as relaxed in PBEsol+U, with a U of 6.2 eV on Ni, so the longitudinal modes and the highest frequency are less sure than the rest.", "The optical frequencies at Γ are without the shift of the longitudinal modes.", "The zone's boundary is listed only where a wave doubles the cell.", "The dispersion's lines are in the reciprocal axes of the conventional cell, and run from Γ up to the wave that doubles the primitive cell. A point with * is interpolated, which is least sure for the lowest branches, and can make a real mode imaginary. At ζ = 0 the longitudinal modes have their shift for that direction. On a superlattice under 10 Å across, a low mode with * can be off by half or more, as one was in our test of HfVGe.", "A negative frequency is an imaginary one.", "Wavevectors q are in the reciprocal axes of the conventional cell.", "The remaining notes are on the crystal's structure and ground state.", "In our tests on oxides of divalent Mn or Ni, the gap in r²SCAN with a U was mostly too narrow, by up to 1.8 eV.", "r²SCAN+U can choose the wrong magnetic order, or give one to a crystal that really has none."], "caution": "Some of these results are doubtful; see the notes after them.", "values": {"has_imaginary_modes": true, "most_imaginary_frequency_cm-1": -51, "most_imaginary_at": "q = (0, 0, 3/2)", "highest_frequency_cm-1": 1207, "optical_frequencies_at_gamma_cm-1": [-44, -44, 123, 166, 166, 180, 184, 184, 221, 221, 282, 282, 285, 287, 287, 330, 398, 444, 446, 446, 466, 466, 507, 561, 589, 589, 600, 600, 922, 942, 942, 942, 942, 949, 1125, 1188], "highest_longitudinal_frequency_at_gamma_cm-1": 1199, "frequencies_at_zone_boundary_cm-1": {"q = (0, 0, 3/2)": [-51, -51, 66, 66, 81, 120, 120, 162, 194, 194, 196, 250, 250, 273, 273, 282, 287, 287, 357, 398, 435, 435, 443, 474, 474, 536, 565, 593, 593, 596, 596, 942, 942, 942, 942, 944, 948, 1186, 1207], "q = (0, 1/2, 1)": [-37, 87, 96, 118, 129, 133, 169, 175, 192, 207, 208, 227, 245, 271, 272, 280, 288, 300, 308, 357, 380, 449, 461, 471, 481, 508, 554, 600, 602, 609, 610, 929, 929, 955, 961, 974, 1048, 1142, 1144], "q = (1/2, 0, 1/2)": [-35, 65, 86, 89, 133, 136, 167, 181, 210, 214, 230, 240, 252, 252, 258, 270, 282, 297, 314, 357, 380, 444, 470, 476, 478, 505, 553, 601, 603, 608, 609, 925, 934, 954, 962, 971, 1052, 1132, 1150]}, "dispersion_cm-1": {"(ζ, 0, 0)": {"ζ = 0": [-44, 0, 0, 0, 109, 123, 166, 174, 180, 184, 184, 221, 221, 282, 285, 287, 287, 330, 334, 398, 444, 446, 446, 466, 468, 507, 561, 589, 600, 600, 613, 922, 942, 942, 942, 949, 1053, 1125, 1188], "ζ = 3/4*": [-42, 53, 83, 95, 120, 135, 147, 162, 180, 207, 228, 232, 243, 263, 272, 273, 286, 309, 320, 378, 404, 440, 460, 475, 482, 503, 557, 594, 599, 603, 618, 926, 933, 946, 955, 962, 1018, 1158, 1172], "ζ = 1*": [-49, -49, 53, 53, 67, 132, 132, 169, 193, 193, 196, 242, 242, 276, 276, 283, 287, 287, 356, 398, 437, 437, 443, 472, 472, 536, 564, 591, 591, 597, 597, 941, 941, 942, 942, 943, 949, 1186, 1206], "ζ = 3/2": [-37, 87, 96, 118, 129, 133, 169, 175, 192, 207, 208, 227, 245, 271, 272, 280, 288, 300, 308, 357, 380, 449, 461, 471, 481, 508, 554, 600, 602, 609, 610, 929, 929, 955, 961, 974, 1048, 1142, 1144]}, "(ζ, ζ, 0)": {"ζ = 0": [-44, 0, 0, 0, 109, 123, 166, 174, 180, 184, 184, 221, 221, 282, 285, 287, 287, 330, 334, 398, 444, 446, 446, 466, 468, 507, 561, 589, 600, 600, 613, 922, 942, 942, 942, 949, 1053, 1125, 1188], "ζ = 1/3*": [58, 62, 73, 103, 136, 143, 163, 174, 198, 214, 227, 238, 249, 260, 263, 276, 281, 289, 326, 338, 378, 455, 462, 474, 482, 506, 553, 590, 596, 613, 618, 930, 932, 958, 959, 1015, 1016, 1135, 1143], "ζ = 1/2": [-37, 87, 96, 118, 129, 133, 169, 175, 192, 207, 208, 227, 245, 271, 272, 280, 288, 300, 308, 357, 380, 449, 461, 471, 481, 508, 554, 600, 602, 609, 610, 929, 929, 955, 961, 974, 1048, 1142, 1144]}, "(0, 0, ζ)": {"ζ = 0": [-44, -44, 0, 0, 0, 166, 166, 180, 184, 184, 200, 221, 221, 282, 282, 285, 287, 287, 353, 398, 444, 446, 446, 466, 466, 536, 561, 589, 589, 600, 600, 942, 942, 942, 942, 942, 949, 1188, 1199], "ζ = 3/4*": [-47, -47, 41, 41, 53, 142, 142, 173, 191, 191, 197, 235, 235, 279, 279, 283, 287, 287, 355, 398, 440, 440, 444, 470, 470, 536, 563, 590, 590, 598, 598, 941, 941, 942, 942, 943, 949, 1186, 1204], "ζ = 3/2": [-51, -51, 66, 66, 81, 120, 120, 162, 194, 194, 196, 250, 250, 273, 273, 282, 287, 287, 357, 398, 435, 435, 443, 474, 474, 536, 565, 593, 593, 596, 596, 942, 942, 942, 942, 944, 948, 1186, 1207]}}, "density_of_states": {"bin_width_cm-1": 100, "percent_of_modes": [7, 15, 22, 8, 11, 9, 6, 0, 0, 13, 2, 5, 0], "percent_imaginary": 2.0}, "mean_frequency_cm-1": null, "zero_point_energy_meV_per_atom": null, "vibrational_entropy_J_per_K_mol_atoms": null, "isochoric_heat_capacity_J_per_K_mol_atoms": null}, "structure": {"cell": {"a": 4.758, "c": 21.163}, "sites": [["Ca", "3a", 0, 0, 0], ["Ni", "6c", 0, 0, 0.1711], ["P", "6c", 0, 0, 0.4179], ["O", "6c", 0, 0, 0.3469], ["O", "18f", 0.0155, 0.3664, 0.2245]], "relaxed_in": "r²SCAN+U (U = 2.4 eV on Ni)", "starting_structure": "a calculated one from the Open Quantum Materials Database"}, "ground_state": {"method": "r²SCAN+U", "program": "our DFT code", "energy_above_hull_meV_per_atom": 42, "magnetic_order": "antiferromagnetic"}, "notes_on_the_results": {"notes": ["There are imaginary modes at 4 of the 4 wavevectors that were calculated. The lowest calculated mode is 51i cm⁻¹ at q = (0, 0, 3/2). It has 84% of its kinetic energy on Ca and 15% on O, and moves the atoms mostly perpendicular to c. Ca moves furthest. So the crystal would distort at 0 K, unless zero-point motion prevents it. Heat can make such a structure stable, which harmonic phonons can't show.", "The sums over the modes don't count as values, since they need every mode to be real. With every imaginary mode, which is 2.0% of all, taken as a real one of the same size, the sums over the zone give a mean frequency of 458 cm⁻¹, a zero-point energy of 85.1 meV per atom, and at 298 K an entropy of 18.1 and a heat capacity of 16.9 J/(K·mol of atoms). The lowest gap in the spectrum runs from 483 to 502 cm⁻¹.", "The forces are those of its calculated antiferromagnetic order at 0 K.", "The remaining notes are on the crystal's structure and ground state.", "Another structure of this formula, one from the Materials Project in space group C2/c, lies 29 meV per atom below the crystal.", "In rougher runs, whose k-points may differ, another magnetic order lies only 0.4 meV per Ni above the one that is given, and has a gap in r²SCAN+U that is about 0.3 eV narrower."]}, "run_times": {"this_property": ["Our DFT code, r²SCAN+U single point (13 atoms, 128 k-points, spin-polarised): 36 s on 4 vCPUs (Intel Xeon).", "Our DFT code, r²SCAN+U single point, 63 runs (spin-polarised): from 12 s (13 atoms, 128 k-points) to 56 s (26 atoms, 64 k-points) on 16 vCPUs, summing to 33 min.", "Our DFT code, PBEsol+U single point, 2 runs (13 atoms, spin-polarised): 11 s (81 k-points) and 33 s (320 k-points) on 4 vCPUs (Intel Xeon).", "Our DFT code, PBEsol+U relaxation (13 atoms, 81 k-points, spin-polarised, 6 steps): 24 s on 4 vCPUs (Intel Xeon).", "Our DFT code, PBEsol+U single point with band energies, 3 runs (13 atoms, 320 k-points, spin-polarised): from 12 s (bands at 69 k-points) to 19 s (bands at 60 k-points) on 16 vCPUs (Intel Xeon), summing to 45 s.", "Our DFT code, PBEsol+U DFPT permittivity and Born charges with their ground state (13 atoms, 81 k-points, further k-points of its own for the field's response, spin-polarised): 14 s on 16 vCPUs (AMD EPYC).", "phonopy, phonon spectrum and thermal properties from given force constants (13 atoms): 11 s on 4 vCPUs (AMD EPYC).", "phonopy, phonon density of states from given force constants (13 atoms): 6 s on 4 vCPUs (AMD EPYC).", "phonopy, phonon dispersion from given force constants (13 atoms): 2 s on 4 vCPUs (AMD EPYC).", "Together these used 9.3 vCPU-hours."]}}